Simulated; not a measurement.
{"formula": "Nb3ReSe8", "space_group": "Cm", "property": "relaxed structure and formation energy", "method": {"name": "r²SCAN+rVV10", "program": "dft", "known_error": "On layered crystals in our tests, it missed measured formation enthalpies by 0.08 eV per atom and volumes by 1.9% on average. Its competing phases and elements may have used any of our builds. Put on one zero, their energies agreed within 0.13 meV per atom in nine of ten, but about one magnetic run in fifty ended in another state."}, "notes": ["A learned potential took the relaxation's first steps, and DFT finished it. No distortion of lower symmetry was looked for, except any that an order of spins or orbitals brings, so the crystal may be unstable against one.", "The values with spin–orbit coupling rest on a further run, with no atom moved and the spins started along c. All the others leave it out.", "The hull is built from a list of measured and predicted phases of these elements, in the same method. Most of those were relaxed by a learned potential and then loosely by DFT, which in a few left the potential's cell as it was.", "In our tests the cohesive energies of 22 transition metals missed by 0.4 eV per atom on average, and a compound carries its elements' errors in proportion.", "A label such as Nb1 counts that element's sites, in the structure's order.", "The formation energy is relative to bcc Nb, hcp Re and trigonal Se.", "Our list of phases has no other structure of this formula, so none was compared.", "Its gap is called direct or indirect in the zone of the magnetic cell, which is twice as large as the crystal's primitive cell and folds its bands.", "r²SCAN+rVV10 can choose the wrong magnetic order, or give one to a crystal that really has none."], "caution": "Some of these results are doubtful; see the notes after them.", "structure": {"cell": {"a": 13.125, "b": 3.397, "c": 11.792, "beta": 98.8}, "sites": [["Nb", "2a", 0, 0, 0], ["Nb", "2a", 0.0028, 0, 0.4861], ["Nb", "2a", 0.5018, 0, 0.7445], ["Re", "2a", 0.5012, 0, 0.2453], ["Se", "2a", 0.1265, 0, 0.1869], ["Se", "2a", 0.1304, 0, 0.679], ["Se", "2a", 0.3709, 0, 0.89], ["Se", "2a", 0.3728, 0, 0.3828], ["Se", "2a", 0.63, 0, 0.9355], ["Se", "2a", 0.6321, 0, 0.4252], ["Se", "2a", 0.8734, 0, 0.6344], ["Se", "2a", 0.8744, 0, 0.1454]], "relaxed_in": "r²SCAN+rVV10", "before_relaxation": {"source": "a guess, made by putting other elements into another crystal's structure, and relaxing or resizing it with learned potentials", "space_group": "Cm", "cell": {"a": 13.619, "b": 3.431, "c": 11.892, "beta": 98.48}, "sites": [["Nb", "2a", 0, 0, 0], ["Nb", "2a", 0.0028, 0, 0.4916], ["Nb", "2a", 0.5012, 0, 0.7421], ["Re", "2a", 0.5014, 0, 0.2486], ["Se", "2a", 0.1206, 0, 0.1887], ["Se", "2a", 0.1265, 0, 0.68], ["Se", "2a", 0.377, 0, 0.8921], ["Se", "2a", 0.38, 0, 0.3873], ["Se", "2a", 0.6235, 0, 0.9348], ["Se", "2a", 0.6251, 0, 0.4271], ["Se", "2a", 0.8767, 0, 0.6366], ["Se", "2a", 0.8812, 0, 0.1496]]}}, "values": {"formation_energy_eV_per_atom": -0.886, "energy_above_hull_meV_per_atom": 4, "cohesive_energy_eV_per_atom": 5.05, "band_gap_eV": 0.05, "gap_is_direct": false, "least_direct_gap_eV": 0.36, "density_g_per_cm3": 7.01, "volume_Å3_per_atom": 21.65, "magnetic_order": "antiferromagnetic", "kind_of_order_is_decided_in_this_method": false, "net_moment_μB_per_formula_unit": 0.0, "formation_energy_with_spin_orbit_eV_per_atom": -0.879, "band_gap_with_spin_orbit_eV": 0.0, "dimensions_of_bonding": 2, "is_polar": true, "nearest_neighbours_Å": {"Re–Se": 2.51, "Nb–Se": 2.55}, "neighbours": {"Nb1 and Nb2": "6 Se at 2.55 to 2.62 Å, 2 Re at 3.31 to 3.35 Å and 4 Nb at 3.40 to 3.49 Å [NbSe₆ trigonal prism]", "Nb3": "6 Se (2 at 2.59, 3 at 2.60 and 1 at 2.61 Å) and 6 Nb (2 at 3.40, 2 at 3.46 and 2 at 3.49 Å) [NbSe₆ trigonal prism]", "Re": "6 Se at 2.51 to 2.54 Å and 4 Nb (2 at 3.31 and 2 at 3.35 Å) [ReSe₆ trigonal prism]", "Se1 and Se8": "2 Re at 2.53 to 2.54 Å and 1 Nb at 2.55 Å", "Se2, Se3, Se5 and Se7": "3 Nb at 2.59 to 2.62 Å", "Se4 and Se6": "1 Re at 2.51 to 2.52 Å and 2 Nb at 2.58 Å"}, "shortest_distances_of_other_pairs_Å": {"Re–Re": 3.4}, "lowest_mixture_of_other_formulas": [{"formula": "NbSe2", "space_group": "P6_3/mmc", "share_of_atoms": 0.5, "formation_energy_eV_per_atom": -1.009, "structure_is_from": "the Materials Project"}, {"formula": "NbReSe4", "space_group": "Pmma", "share_of_atoms": 0.5, "formation_energy_eV_per_atom": -0.772, "structure_is_from": "our own calculations"}], "energy_above_that_mixture_meV_per_atom": 4}, "notes_on_the_results": {"notes": ["Through their 6 Se, Nb1 and Nb2 each share edges with 4 Nb and 2 Re. Through its 6 Se, Nb3 shares edges with 6 Nb. Through its 6 Se, Re shares edges with 4 Nb and 2 Re.", "The strongest bonds, judged by their lengths, form layers, and the shortest contact between those is Se–Se at 3.67 Å.", "The relaxed crystal is itself among the listed phases, one built by analogy with a form of Nb₃WSe₈.", "The magnetic order is undecided, since the lowest states are too close to rank with confidence.", "With spin–orbit coupling any gap is at most 0.02 eV.", "Calculated moments can open a gap as narrow as this crystal's in one that is really a metal, as r²SCAN's do in TaSe₂, though a real gap may also be wider."]}, "run_times": {"relaxation_and_ground_state": ["The learned potential PET-MAD, first guess at the structure, which DFT may not use (12 atoms): 15 s on 4 vCPUs (AMD EPYC).", "r²SCAN+rVV10 single point, 2 runs (12 atoms): 23 s (120 k-points, light settings) and 32 s (48 k-points, spin-polarised) on 4 vCPUs (Intel Xeon).", "r²SCAN+rVV10 single point, 27 runs (spin-polarised, light settings): from 15 s (12 atoms, 120 k-points) to 2.2 min (24 atoms, 90 k-points) on 16 vCPUs (Intel Xeon), summing to 24 min.", "r²SCAN+rVV10 relaxation, 9 runs (spin-polarised): from 76 s (12 atoms, 180 k-points, 7 steps) to 3.0 min (12 atoms, 640 k-points, 4 steps) on 16 vCPUs (Intel Xeon), summing to 18 min.", "r²SCAN+rVV10 single point with band energies, 4 runs (24 atoms, spin-polarised): from 80 s (60 k-points, bands at 15 k-points) to 6.7 min (320 k-points, bands at 149 k-points) on 16 vCPUs (Intel Xeon), summing to 13 min.", "r²SCAN+rVV10+SOC single point with band energies (24 atoms, 60 k-points, bands at 15 k-points): 1.9 min on 16 vCPUs (Intel Xeon).", "Together these used 15 vCPU-hours."]}}